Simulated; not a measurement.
{"formula": "K3Tl2CaO6", "space_group": "C2/m", "property": "magnetic ground state among collinear orders", "method": {"name": "r²SCAN", "program": "dft", "known_error": "On insulators without a U in our tests, it told rightly whether a magnet has a net moment or is an antiferromagnet in 124 of 135, missed measured ordered moments by 0.4 μB on average, and gave an order to 9 of 22 that really have none. Its competing phases and elements may have used any of our builds. Put on one zero, their energies agreed within 0.13 meV per atom in nine of ten, but about one magnetic run in fifty ended in another state."}, "notes": ["The moments are spins alone, and a site's is that within a sphere whose radius is about 0.4 of its atom's shortest bond.", "A label such as O1 counts that element's sites, in the structure's order.", "The values with spin–orbit coupling rest on a further run, with no atom moved and the spins started along c. All the others leave it out.", "By the formula's charges, its anions' p bands have holes, which r²SCAN tends to spread too far. A real crystal would probably trap those, on single anions or between two, and so have a wider gap."], "caution": "Some of these results are doubtful; see the notes after them.", "structure": {"cell": {"a": 6.067, "b": 10.164, "c": 6.502, "beta": 108.83}, "sites": [["K", "2a", 0, 0, 0], ["K", "4g", 0, 0.3353, 0], ["Tl", "4h", 0, 0.1698, 0.5], ["Ca", "2d", 0, 0.5, 0.5], ["O", "4i", 0.2146, 0, 0.69], ["O", "8j", 0.2308, 0.3263, 0.6999]], "relaxed_in": "r²SCAN", "starting_structure": "a calculated one from the Alexandria database"}, "values": {"magnetic_order": "ferromagnetic", "kind_of_order_is_decided_in_this_method": false, "net_moment_μB_per_formula_unit": 1.0, "magnetisation_T": 0.061, "site_moments_μB": {"Tl": 0.03, "O1": 0.22, "O2": 0.14}, "with_spin_orbit": {"sizes_of_spin_moments_μB": {"O": 0.16}, "net_spin_moment_μB_per_formula_unit": 1.0}, "without_it_on_the_same_k_points": {"sizes_of_spin_moments_μB": {"O": 0.16}, "net_spin_moment_μB_per_formula_unit": 1.0}, "list_of_orders": [{"order": "parallel spins", "energy_meV_per_magnetic_atom": 0}, {"order": "spins opposed in none of the O2–O2 pairs at 3.10 Å, all at 4.14 Å and all at 4.20 Å", "energy_meV_per_magnetic_atom": 0.2}, {"order": "spins opposed in all of the O2–O2 pairs at 3.10 Å, all at 4.14 Å and none at 4.20 Å", "energy_meV_per_magnetic_atom": 0.5}, {"order": "spins opposed in half of the O2–O2 pairs at 3.10 Å, half at 4.14 Å and all at 4.20 Å", "energy_meV_per_magnetic_atom": 0.6}]}, "ground_state": {"method": "r²SCAN", "program": "dft", "energy_above_hull_meV_per_atom": 64}, "notes_on_the_results": {"notes": ["By their coarse meshes of k-points, the list's energies can be several meV off.", "The magnetic order is undecided, since the lowest states are too close to rank with confidence. One of them has opposed spins and no net moment, and the values are for another.", "This is the lowest state found from 13 collinear starts. The list's distances and energies, per O, are from rougher runs with fewer k-points, on the structure relaxed from parallel spins. With the full k-points, and relaxed only where that promised a gain, the best other state lies 0.2 meV per O higher. The gap depends on the order: in r²SCAN and on the same k-points, another state, with opposed spins and no net moment, has a gap that is 0.13 eV wider. The list leaves out further states, from +0.7 up."]}}